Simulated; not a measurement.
{"formula": "PrNdO2(CN2)", "space_group": "P3m1", "property": "refractive index and optical absorption", "method": {"name": "r²SCAN by independent particles, moved to HSE06's gap, without excitons, local fields, phonons or spin–orbit coupling", "program": "our DFT code", "known_error": "We have no test with 4f electrons held in the core, and in our tests on 54 other crystals with direct gaps over 1.2 eV, it missed the refractive index measured below the gap by 3% on average."}, "notes": ["The remaining notes are on the crystal's structure and ground state.", "Pr and Nd are calculated as trivalent, with their 4f electrons held in the core, so those moments and levels are left out. Their PAW files are pslibrary's, regenerated with an added f projector that was set by agreement with VASP.", "Pr's filled 4f level can really lie above the anions' bands, and narrow the gap greatly.", "The gap in r²SCAN is usually too narrow, unless a real 4f level lies inside it."], "structure": {"cell": {"a": 3.926, "c": 8.365}, "sites": [["Pr", "1a", 0, 0, 0], ["Nd", "1b", "1/3", "2/3", 0.3623], ["C", "1c", "2/3", "1/3", 0.68], ["O", "1a", 0, 0, 0.2867], ["O", "1b", "1/3", "2/3", 0.0796], ["N", "1c", "2/3", "1/3", 0.5332], ["N", "1c", "2/3", "1/3", 0.8269]], "relaxed_in": "r²SCAN", "starting_structure": "a calculated one from the Open Quantum Materials Database"}, "values": {"refractive_index_at_long_wavelengths": 1.97, "electronic_permittivity": 3.87, "refractive_index_at_589_nm": 2.01, "refractive_index_at_589_nm_by_polarisation": {"across c": 1.89, "along c": 2.22}, "birefringence_at_long_wavelengths": 0.294, "birefringence_at_589_nm": 0.323, "abbe_number": 34, "onset_of_direct_absorption_at_1_per_μm_eV": 5.35, "onset_above_band_gap_eV": 0.41, "onset_of_direct_absorption_at_10_per_μm_eV": 5.74, "direct_absorption_at_589_nm_per_μm": 0, "efficiency_of_an_ideal_solar_cell_0.5_μm_thick_by_direct_absorption_percent": 0.0}, "ground_state": {"method": "r²SCAN", "program": "our DFT code", "energy_above_hull_meV_per_atom": 1, "magnetic_order_without_4f_moments": "none"}, "notes_on_the_results": {"notes": ["Every transition is moved up by 0.84 eV, which makes the least direct gap 4.95 eV, as in HSE06. That is also its band gap.", "The transition across r²SCAN's least direct gap, at Γ, is forbidden or nearly so: its Kane energy 2|p|²/m is under 0.01 eV. The first transition at that point whose mean Kane energy is 1 eV or more lies 0.80 eV higher.", "Direct absorption that is under 1 per μm, but can still matter in a thick piece, begins at the least direct gap of 4.95 eV.", "The polarisations' onsets lie close together: their spread, from where one reaches 1 per μm to where all do, is 0.02 eV.", "Up to 12 eV, the mean ε₂, smoothed by 0.1 eV, has peaks of 6.6 at 7.7 eV, 5.8 at 9.8 eV and 4.4 at 10.5 eV.", "Local fields, which are strong in a molecule or a molecular ion, would lower the index most along its bonds, and can halve the birefringence, though they hardly changed a carbonate's. The 4f electrons of Pr and Nd are held in the core, so every transition from or to them is missing, and the real crystal can absorb light below these onsets.", "The onsets share the error of HSE06's gap. In our tests on crystals other than halides to which it gave 4 to 6 eV, HSE06 missed 14 measured band gaps by 0.4 eV on average, nearly always too narrow, and 28 edges of absorption by as much, either way."]}, "run_times": {"this_property": ["Our DFT code, HSE06 single point with band energies (7 atoms, 75 k-points, bands at 6 k-points): 57 s on 16 vCPUs (Intel Xeon).", "Our DFT code, r²SCAN single point with independent-particle optics, 2 runs (7 atoms, 196 k-points): 15 s (1 k-point for the optics, 24 empty bands) and 5.8 min (34 empty bands, k·p interpolation between the k-points) on 4 vCPUs (Intel Xeon).", "Together these used 39 vCPU-minutes."]}}